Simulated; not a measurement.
{"formula": "Rb2Th2Se5", "space_group": "Cmce", "property": "orbital make-up of the electronic states", "method": {"name": "r²SCAN+rVV10, with Löwdin's projections of the states", "program": "our DFT code", "known_error": "In our tests on 61 crystals, our DFT code and VASP agreed within 0.05 eV on a centre and 1 point on a share nine times in ten, but another choice of orbitals often changes a share by 10 to 60% of itself, and typically moves a centre by 0.1 eV, or by 0.3 for an early metal's d and 0.7 for a metal's p."}, "notes": ["Our DFT code projects the states on free atoms' orbitals, made orthogonal by Löwdin's method, and our own script averages over energy, so counts and shares are approximate.", "A shell's centre is the mean energy of the middle 80% of its filled states, over all its element's atoms, and its marks are the means around their 10% and 90% points. Its count includes its share of the bonds, so a formally empty shell has one too.", "Energies are from the valence-band top, and states are counted down to −12 eV, or −17 for Rb 4p, Th 6d and Se 4p. A shell may have gaps between its marks, so its centre is a mean and needn't be a level. Weight in a distant band can pull a mark far out, and the centre too.", "The shares of the highest filled and the lowest empty state are means over any states that are degenerate with them. Those within 0.3 eV can differ, since a flatter band nearby can outweigh that state.", "In reality the 5f states of Th are much changed by spin–orbit coupling and by correlation, which are left out, so their figures are only a rough guide.", "The rest of the states lies in shells that aren't named, such as most elements' outer s, or in no orbital, as between the atoms. Most metals' empty p shells aren't projected on, so their neighbours' counts and shares take in part of that weight.", "The d shell of Th is wide enough to take in part of the neighbours' states, so its weight in the filled states can be too high.", "The f shell of Th is empty in the free atom, so its count is mixed in from other states, and its weight in the filled states depends much on the projection.", "r²SCAN puts the empty f levels of Th too low, so their share of the lowest empty states can be too high.", "These states are calculated without spin–orbit coupling, which would split Rb 4p, Se 4p, Th 5f and Th 6d.", "The remaining notes are on the crystal's structure and ground state.", "The gap in r²SCAN+rVV10 is typically 20 to 30% too narrow, by our tests.", "With spin–orbit coupling a gap in r²SCAN+rVV10 is usually too narrow, so it needn't be nearer the real one than the gap without."], "structure": {"cell": {"a": 16.484, "b": 8.175, "c": 8.18}, "sites": [["Rb", "8d", 0.2061, 0, 0], ["Th", "8f", 0, 0.1632, 0.3367], ["Se", "4a", 0, 0, 0], ["Se", "16g", 0.1123, 0.1445, 0.6444]], "relaxed_in": "r²SCAN+rVV10", "starting_structure": "a calculated one from the Alexandria database"}, "values": {"filled_shells": {"Rb 4p": {"electrons_per_atom": 6.0, "centre_eV": -10.68, "lower_mark_eV": -11.0, "upper_mark_eV": -10.5}, "Th 6d": {"electrons_per_atom": 2.3, "centre_eV": null, "lower_mark_eV": null, "upper_mark_eV": -1.2}, "Th 5f": {"electrons_per_atom": 0.6, "centre_eV": -1.46, "lower_mark_eV": -3.8, "upper_mark_eV": -0.4}, "Se 4p": {"electrons_per_atom": 4.7, "centre_eV": -1.9, "lower_mark_eV": -3.4, "upper_mark_eV": -0.5}}, "shares_within_0.3_eV_of_the_valence_band_top_percent": {"Se 4p": 89, "Th 5f": 6, "Th 6d": 2, "the rest": 3}, "shares_within_0.3_eV_of_the_conduction_band_bottom_percent": {"Th 6d": 73, "Th 5f": 17, "Se 4p": 5, "the rest": 6}, "shares_of_the_highest_filled_state_percent": {"Se 4p": 89, "Th 5f": 8, "the rest": 3}, "shares_of_the_lowest_empty_state_percent": {"Th 6d": 76, "Th 5f": 13, "Se 4p": 3, "the rest": 8}}, "ground_state": {"method": "r²SCAN+rVV10", "program": "our DFT code", "energy_above_hull_meV_per_atom": 4, "magnetic_order": "none"}, "notes_on_the_results": {"notes": ["Part of Th 6d lies far down, among the s bands, which pull its lower mark down to −11.7 eV, and can pull its centre too, which comes out at −3.45 eV, so neither is given as a value.", "The highest energy at which Rb 4p holds most of the states is −10.45 eV, and the next band begins 6.30 eV above that."]}, "run_times": {"this_property": ["Our DFT code, r²SCAN+rVV10 single point with density of states (18 atoms, 48 k-points, 448-point k-mesh for the density of states): 62 s on 16 vCPUs (Intel Xeon)."]}}